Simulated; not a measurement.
{"formula": "FrBiS2", "space_group": "R-3m", "property": "refractive index and optical absorption", "method": {"name": "r²SCAN+rVV10 by independent particles, moved to HSE06's gap, without excitons, local fields, phonons or spin–orbit coupling", "program": "dft", "known_error": "In our tests on 54 crystals with direct gaps over 1.2 eV, it missed the refractive index measured below the gap by 3% on average, while Abbe numbers were about a quarter too high, and absorption near the edge was often only half the measured."}, "notes": ["If p, d or f levels of Bi form a band edge, spin–orbit coupling mixes them, which can brighten a weak or forbidden transition, though not one that parity forbids, and can shrink the spread between polarisations.", "The onsets share the error of HSE06's gap. In our tests on 56 compounds of Tl, Pb or Bi, HSE06 without spin–orbit coupling missed the measured gap by 0.5 eV on average, and was usually too wide.", "Coordinates of k are in the reciprocal axes of the conventional cell.", "The remaining notes are on the crystal's structure and ground state.", "Nearly all the compounds of Fr from which the hull is built are copies of like elements' compounds, so a missing competing phase is likelier than usual.", "Without spin–orbit coupling, the gap in r²SCAN+rVV10 of a compound of Pb, Bi or Po can be far wider than the real one, as it is in PbTe and Bi₂Te₃.", "With spin–orbit coupling a gap in r²SCAN+rVV10 is usually too narrow, so it needn't be nearer the real one than the gap without."], "caution": "Some of these results are doubtful; see the notes after them.", "values": {"refractive_index_at_long_wavelengths": 2.74, "electronic_permittivity": 7.53, "refractive_index_at_589_nm": 3.06, "refractive_index_at_589_nm_by_polarisation": {"across c": 3.15, "along c": 2.86}, "birefringence_at_long_wavelengths": 0.195, "birefringence_at_589_nm": 0.29, "abbe_number": null, "onset_of_direct_absorption_at_1_per_μm_eV": 2.58, "onset_above_band_gap_eV": 0.73, "onset_of_direct_absorption_at_10_per_μm_eV": 2.92, "direct_absorption_at_589_nm_per_μm": 0, "efficiency_of_an_ideal_solar_cell_0.5_μm_thick_by_direct_absorption_percent": 9.2}, "structure": {"cell": {"a": 4.17, "c": 24.609}, "sites": [["Fr", "3a", 0, 0, 0], ["Bi", "3b", 0, 0, 0.5], ["S", "6c", 0, 0, 0.2293]], "relaxed_in": "r²SCAN+rVV10", "starting_structure": "a guess, made by putting other elements into another crystal's structure, with its cell estimated from like compounds, by learned potentials and a fit to DFT's volumes"}, "ground_state": {"method": "r²SCAN+rVV10", "program": "dft", "energy_above_hull_meV_per_atom": 0, "magnetic_order": "none"}, "notes_on_the_results": {"notes": ["Every transition is moved up by 0.39 eV, which makes the least direct gap 2.24 eV, as in HSE06. The band gap in HSE06 is 1.86 eV, and without phonons nothing is absorbed between the two.", "The transition across r²SCAN+rVV10's least direct gap, at the zone-boundary point k = (0, 0, 1.5), is weak: its Kane energy 2|p|²/m is 0.48 eV, as a mean over polarisations (0.00 across c and 1.4 along c). The first transition at that point whose mean Kane energy is 1 eV or more lies 0.55 eV higher.", "Direct absorption that is under 1 per μm, but can still matter in a thick piece, begins at the least direct gap of 2.24 eV.", "Some polarisation reaches 1 per μm at 2.35 eV, and at 2.69 eV all of them do, a spread of 0.34 eV. By axis, it is first reached at 2.69 eV across c and 2.35 eV along c.", "Up to 9 eV, the mean ε₂, smoothed by 0.1 eV, has peaks of 16 at 4.4 eV, 16 at 4.9 eV and 2.2 at 7.5 eV.", "The mean index rises by 0.3401 from 656 to 486 nm, for an Abbe number of 6.1, which doesn't count, since the crystal absorbs at or near those wavelengths.", "Sunlight (AM1.5G) offers 18.1 mA/cm² above the band gap of 1.86 eV, of which a film 500 nm thick on a mirror, with no reflection at its front, absorbs 6.5 by direct transitions. With only the radiative loss of a perfect absorber with that gap, a film's efficiency would be 9.2%. With so indirect a gap a real film also absorbs with a phonon's help, as silicon does, and could be far more efficient.", "Spin–orbit coupling, which is left out, narrows the least direct gap by 0.57 eV, and may move the onsets by as much. The absorption at 589 nm could then be much stronger. A solar cell's efficiency could be far from this one."]}, "run_times": {"this_property": ["HSE06 single point with band energies (4 atoms, 100 k-points, bands at 4 k-points): 25 s on 16 vCPUs (Intel Xeon).", "r²SCAN+rVV10 single point with independent-particle optics, 2 runs (4 atoms, 196 k-points): 15 s (1 k-point for the optics, 9 empty bands) and 2.1 min (23 empty bands, k·p interpolation between the k-points) on 4 vCPUs (Intel Xeon).", "Together these used 16 vCPU-minutes."]}}